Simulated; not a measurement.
{"formula": "Li3Fe2O6", "space_group": "C2/m", "property": "magnetic ground state among collinear orders", "method": {"name": "r²SCAN+U (U = 2.5 eV on Fe)", "program": "dft", "known_error": "On oxides and halides with a U in our tests, it told rightly whether a magnet has a net moment or is an antiferromagnet in 158 of 184, missed measured ordered moments by 0.3 μB on average, and gave an order to 10 of 11 that really have none. Its competing phases and elements may have used any of our builds. Put on one zero, their energies agreed within 0.13 meV per atom in nine of ten, but about one magnetic run in fifty ended in another state."}, "notes": ["The moments are spins alone, and a site's is that within a sphere whose radius is about 0.4 of its atom's shortest bond.", "A label such as O1 counts that element's sites, in the structure's order."], "caution": "Some of these results are doubtful; see the notes after them.", "structure": {"cell": {"a": 4.947, "b": 8.61, "c": 4.951, "beta": 108.85}, "sites": [["Li", "2a", 0, 0, 0], ["Li", "4g", 0, 0.3516, 0], ["Fe", "4h", 0, 0.1692, 0.5], ["O", "4i", 0.2059, 0, 0.731], ["O", "8j", 0.224, 0.1887, 0.2683]], "relaxed_in": "r²SCAN+U (U = 2.5 eV on Fe)", "starting_structure": "a calculated one from the Alexandria database"}, "values": {"magnetic_order": "antiferromagnetic", "kind_of_order_is_decided_in_this_method": true, "net_moment_μB_per_formula_unit": 0.0, "site_moments_μB": {"Fe": [3.06, -3.06], "O1": [0.06, -0.06]}, "list_of_orders": [{"order": "the ground state's order (spins opposed in all of the Fe–Fe pairs at 2.86 Å, none at 2.89 Å, all at 4.95 Å and half at 4.98 Å)", "energy_meV_per_magnetic_atom": -8.1}, {"order": "spins opposed in all of the Fe–Fe pairs at 2.86 Å, none at 2.89 Å, none at 4.95 Å and 3/4 at 4.98 Å", "energy_meV_per_magnetic_atom": -3.2}, {"order": "parallel spins", "energy_meV_per_magnetic_atom": 0}, {"order": "spins opposed in half of the Fe–Fe pairs at 2.86 Å, none at 2.89 Å, half at 4.95 Å and 3/4 at 4.98 Å", "energy_meV_per_magnetic_atom": 13.8}]}, "ground_state": {"method": "r²SCAN+U", "program": "dft", "energy_above_hull_meV_per_atom": 90}, "notes_on_the_results": {"notes": ["By their coarse meshes of k-points, the list's energies can be several meV off.", "Another structure of this formula, one from the Materials Project in space group P1, lies 5 meV per atom below the crystal.", "Spins are opposed in all of the Fe–Fe pairs at 2.84 Å and in none at 2.91 Å. The spins form alternating (100) layers, 2.3 Å apart.", "This is the lowest state found from 13 collinear starts. The list's distances and energies, per Fe, are from rougher runs with fewer k-points, on the structure relaxed from parallel spins. With the two compared states relaxed and with the full k-points, this state lies 38 meV per Fe below parallel spins. The list leaves out further states, from +15.1 up.", "This order ends lower than in the list, after a relaxation that strains the crystal by up to 1.4%.", "The electrons with a U may settle in several states, and this is the lowest that a search found in this cell.", "The crystal comes out as a metal with its U, which suits insulators: a U favours moments, and an order of charges or orbitals that would open a gap can be missed."]}}